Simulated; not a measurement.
{"formula": "C11H10O3", "space_group": "P2_1", "property": "point defect", "of": {"defect": "O vacancy", "site": ["O", "2a", 0.2066, 0.9955, 0.9054]}, "method": {"name": "r²SCAN+rVV10 supercell at one k-point, searched from several starting structures in PBEsol, corrected for its size, and set against HSE06's band edges", "program": "VASP 6.6.1, with our DFT code for the band edges and the permittivity, and pydefect 0.10.1 for the correction", "known_error": "Seven anion vacancies' levels were 0.6 eV from measured ones on average; formation energies were 0.5 eV off for Schottky and Frenkel pairs, nearly all in halides, and a like calculation of neutral oxygen vacancies was 0.8 eV off."}, "notes": ["Charges from +2 to −2 were calculated, in a supercell of 96 atoms whose images lie 9.4 Å apart. There, at one mean-value k-point, away from Γ, VASP relaxed 18 defect structures with PBEsol, and then, with r²SCAN+rVV10, the best at each charge that the defect held. A relaxation stops, often at its first step in the second functional, once it is predicted to gain under 4 meV more in the first or 8 meV in the second, and that gain is counted. One that runs out of steps may have up to 50 meV left. The size correction (after Kumagai and Oba) uses a static permittivity of 3.2 to 5.3 by axis. Of three sites it is on the one that is lowest at a charge of 0, by 2.52 and 2.78 eV in PBEsol. Its other charges were started only there, and on another site its levels may differ.", "The remaining notes are on the crystal's structure and ground state.", "In a crystal of molecules, the gap in r²SCAN+rVV10 was typically 35 to 45% narrower than by G₀W₀ in our tests."], "caution": "Some of these results are doubtful; see the notes after them.", "structure": {"cell": {"a": 7.107, "b": 6.103, "c": 10.294, "beta": 99.34}, "sites": [["C", "2a", 0.0067, 0.0001, 0.0682], ["C", "2a", 0.0017, 0.5, 0.7923], ["C", "2a", 0.058, 0.5159, 0.5076], ["C", "2a", 0.0956, 0.5032, 0.3801], ["C", "2a", 0.1714, 0.481, 0.75], ["C", "2a", 0.2097, 0.9963, 0.0342], ["C", "2a", 0.2024, 0.4715, 0.615], ["C", "2a", 0.2764, 0.4428, 0.3565], ["C", "2a", 0.3842, 0.4126, 0.5898], ["C", "2a", 0.3901, 0.9841, 0.8632], ["C", "2a", 0.4201, 0.3972, 0.4616], ["H", "2a", -0.0144, 0.5377, 0.297], ["H", "2a", 0.0834, 0.0607, 0.4752], ["H", "2a", 0.1325, 0.0081, 0.2744], ["H", "2a", 0.2981, 0.4667, 0.8247], ["H", "2a", 0.301, 0.4314, 0.2555], ["H", "2a", 0.3592, 0.9915, 0.7563], ["H", "2a", 0.4794, 0.1216, 0.9023], ["H", "2a", 0.4607, 0.8304, 0.8955], ["H", "2a", 0.4389, 0.8506, 0.5556], ["H", "2a", 0.4966, 0.3815, 0.6723], ["O", "2a", 0.1309, 0.4998, 0.0206], ["O", "2a", 0.2066, 0.9955, 0.9054], ["O", "2a", 0.3533, 0.9928, 0.116]], "relaxed_in": "r²SCAN+rVV10", "starting_structure": "a measured one from the Crystallography Open Database"}, "values": {"host_band_gap_eV": 2.65, "stable_charges": [0], "transition_levels": [], "formation_energy_with_fermi_level_at_valence_band_top_eV": {"0": -0.36, "-1": 2.57}, "formation_energy_with_fermi_level_in_mid_gap_eV": -0.36, "growth_for_these_energies": {"chemical_potentials_from_elements_at_0_K_eV": {"O": -2.56}, "in_equilibrium_with": ["the phases into which the crystal would decompose, in its place", "elemental C", "solid CH₄ from the Materials Project", "solid H₂O from the Materials Project"]}}, "ground_state": {"method": "r²SCAN+rVV10", "program": "our DFT code", "energy_above_hull_meV_per_atom": 234, "magnetic_order": "none"}, "notes_on_the_results": {"notes": ["Its formation energy is below zero at every Fermi level, so either the crystal takes up this defect in bulk, or a competing phase that would limit it isn't listed.", "Aligned by the mean electrostatic potential, HSE06's valence-band top lies 0.27 eV below r²SCAN+rVV10's, and its conduction-band bottom 0.38 eV above r²SCAN+rVV10's, whose gap is 2.00 eV with the supercell's settings. Unless it is said below, a deep level stays put while those edges move, so its depth changes by that edge's shift.", "The defect is neutral at every Fermi level, with no level in the gap. No negative state was found to be stable in the gap (though the crossing (0/−1) lies only 0.28 eV inside the conduction band).", "At a charge of 0, one H atom nearby moves 1.7 Å, into the empty site, and then has 1 C at 1.09 Å, and two C have formed a bond of 1.49 Å.", "By these energies the crystal can't form from H₂ and O₂ at 1000 K and 1 bar (−0.71 eV for H and −1.10 eV for O), so, of the growths that its competing phases allow, the one that needs the least of those gases is taken, whether or not it is the best. These energies put the crystal 234 meV per atom above its competing phases of other formulas, so it is taken as level with them, which narrows the chemical potentials' range or fixes them.", "With the Fermi level at the valence-band top, the formation energy is 6.44 eV at a charge of −2. By these runs that charge is never stable, and in a larger cell the defect may not keep it.", "No growth is in equilibrium with so unstable a crystal. Its own atoms' chemical potentials are on average 0.23 eV higher than those that are used, and one element's may be many times that, which would shift the formation energies, but not the levels.", "At a charge of −1, where it isn't stable, the last carriers may be the band's own, which only so small a cell holds near the defect. Only the nearest neighbours are listed, so longer bonds may be left out. HSE06 often makes so wide a gap too narrow, by a few tenths of an eV or, in the widest, by over 2 eV, so levels may lie further from one edge or both than is given, and one just inside the true gap may be missed. The edges' error also passes into the formation energies of charged states, and of those with a shallow or localised carrier.", "The remaining notes are on the crystal's structure and ground state.", "Its volume ends 9% smaller and its cell's b ends 7% shorter than in the measured structure from which it began. The calculation leaves out thermal and zero-point expansion."]}, "run_times": {"this_property": ["Our DFT code, r²SCAN single point, 2 runs (48 atoms): 10 s (24 k-points) and 17 s (90 k-points) on 16 vCPUs (Intel Xeon).", "Our DFT code, r²SCAN single point with band energies, 3 runs (48 atoms): from 15 s (48 k-points, bands at 4 k-points) to 19 s (24 k-points, bands at 76 k-points) on 16 vCPUs, summing to 52 s.", "Our DFT code, HSE06 single point with band energies (48 atoms, 24 k-points, bands at 2 k-points): 8.4 min on 16 vCPUs (Intel Xeon).", "Our DFT code, r²SCAN DFPT Γ-point phonons, permittivity and Born charges with their ground state (48 atoms, 36 k-points, further k-points of its own for the field's response): 3.9 min on 16 vCPUs (Intel Xeon).", "pydefect, finite-size charge corrections, 17 runs: 2 to 3 s each on 4 vCPUs (AMD EPYC), summing to 36 s.", "Its runs, timed or not, include those on the perfect crystal, and any on an element, but not those behind its hull of competing phases."]}}